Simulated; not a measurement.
{"formula": "Mg5Pd2In5", "space_group": "C2/m", "property": "orbital make-up of the electronic states", "method": {"name": "r²SCAN, with Löwdin's projections of the states", "program": "our DFT code", "known_error": "In our tests on 61 crystals, our DFT code and VASP agreed within 0.05 eV on a centre and 1 point on a share nine times in ten, but another choice of orbitals often changes a share by 10 to 60% of itself, and typically moves a centre by 0.1 eV, or by 0.3 for an early metal's d and 0.7 for a metal's p."}, "notes": ["Our DFT code projects the states on free atoms' orbitals, made orthogonal by Löwdin's method, and our own script averages over energy, so counts and shares are approximate.", "A shell's centre is the mean energy of the middle 80% of its filled states, over all its element's atoms, and its marks are the means around their 10% and 90% points. Its count includes its share of the bonds, so a formally empty shell has one too.", "Energies are from the Fermi level, and states are counted down to −12 eV, or −17 for In 5s and In 5p. A shell may have gaps between its marks, so its centre is a mean and needn't be a level. Weight in a distant band can pull a mark far out, and the centre too.", "Densities of states are of both spins, and are converged to about 5%, except beside narrow peaks and in dips. Those at the Fermi level are averaged over about 0.1 eV, so beside a steep edge they take in its tail.", "The rest of the states lies in shells that aren't named, such as most elements' outer s, or in no orbital, as between the atoms. Most metals' empty p shells aren't projected on, so their neighbours' counts and shares take in part of that weight.", "These states are calculated without spin–orbit coupling, which would split In 5p."], "structure": {"cell": {"a": 14.16, "b": 4.36, "c": 10.514, "beta": 126.74}, "sites": [["Mg", "2a", 0, 0, 0], ["Mg", "4i", 0.1457, 0, 0.8743], ["Mg", "4i", 0.1628, 0, 0.5024], ["Pd", "4i", 0.3667, 0, 0.9519], ["In", "2d", 0, 0.5, 0.5], ["In", "4i", 0.2539, 0, 0.2376], ["In", "4i", 0.4343, 0, 0.7432]], "relaxed_in": "r²SCAN", "starting_structure": "a calculated one from the Alexandria database"}, "values": {"filled_shells": {"Pd 4d": {"electrons_per_atom": 9.5, "centre_eV": -3.51, "lower_mark_eV": -4.6, "upper_mark_eV": -2.3}, "In 5s": {"electrons_per_atom": 1.4, "centre_eV": -5.63, "lower_mark_eV": -8.2, "upper_mark_eV": -1.5}, "In 5p": {"electrons_per_atom": 2.7, "centre_eV": -2.88, "lower_mark_eV": -6.4, "upper_mark_eV": -0.5}}, "states_at_the_fermi_level_per_eV_per_atom": 0.36, "mean_states_per_eV_per_atom_in_ranges_from_the_fermi_level": {"−1.5 to 0 eV": 0.37, "−0.3 to 0 eV": 0.36, "0 to 0.3 eV": 0.35, "0 to 1.5 eV": 0.36}, "shares_at_the_fermi_level_percent": {"In 5p": 58, "In 5s": 11, "Pd 4d": 7, "the rest": 23}, "states_at_the_fermi_level_per_eV_per_atom_of_its_element": {"Pd 4d": 0.15, "In 5s": 0.098, "In 5p": 0.5}}, "ground_state": {"method": "r²SCAN", "program": "our DFT code", "energy_above_hull_meV_per_atom": 58, "magnetic_order": "none"}, "notes_on_the_results": {"notes": ["Within 1.5 eV of the Fermi level the density of states, per eV and atom and averaged over about 0.1 eV, is highest (0.40) at −0.95 eV. Within 1.5 eV of the Fermi level it is lowest (0.34) at +1.00 eV."]}, "run_times": {"this_property": ["Our DFT code, r²SCAN single point with density of states (12 atoms, 9×9×9 k-mesh, 16×16×16 k-mesh for the density of states): 2.2 min on 16 vCPUs (AMD EPYC)."]}}